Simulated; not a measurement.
{"formula": "CoC4O4·6H2O", "space_group": "P2_1/c", "property": "effective masses", "method": {"name": "r²SCAN+U+rVV10 without spin–orbit coupling or phonons, as the bare bands' conductivity masses, averaged over each edge's carriers at 300 K", "program": "The DFT code and BoltzTraP2 26.3.1"}, "notes": ["A carrier's mass is the harmonic mean over directions.", "The distance to the next band is the least at one k-point, among the states within 0.1 eV of the edge.", "A density-of-states mass is that of one band with both spins which would hold as many carriers.", "The moments are held in their order, which a real crystal may have lost at 300 K. Another order, even of nearly the same energy, can halve or double a heavy mass.", "These masses can depend strongly on the U, and with the same U two codes differed by a quarter in one of our tests. Real carriers in such a crystal may hop as small polarons, which are left out.", "Coordinates of k are in the reciprocal axes of the conventional cell.", "The remaining notes are on the crystal's structure and ground state.", "In our tests on oxides, the gap in r²SCAN with a U missed measured ones by 0.5 eV on average, and was about as often too wide as too narrow.", "r²SCAN+U+rVV10 can choose the wrong magnetic order, or give one to a crystal that really has none."], "caution": "Some of these results are doubtful; see the notes after them.", "structure": {"cell": {"a": 8.939, "b": 10.305, "c": 4.987, "beta": 95.78}, "sites": [["Co", "2a", 0, 0, 0], ["H", "4e", 0.0048, 0.2456, 0.8156], ["H", "4e", 0.1457, 0.5685, 0.0805], ["H", "4e", 0.1656, 0.1801, 0.8772], ["H", "4e", 0.2237, 0.6359, 0.343], ["H", "4e", 0.3765, 0.7254, 0.6752], ["H", "4e", 0.4865, 0.6655, 0.4808], ["C", "4e", 0.3137, 0.0562, 0.2507], ["C", "4e", 0.4436, 0.0166, 0.4317], ["O", "4e", 0.0619, 0.1656, 0.7979], ["O", "4e", 0.1243, 0.6117, 0.2491], ["O", "4e", 0.1879, 0.0066, 0.2895], ["O", "4e", 0.3351, 0.1354, 0.0677], ["O", "4e", 0.3813, 0.6936, 0.4913]], "relaxed_in": "r²SCAN+U+rVV10 (U = 2.3 eV on Co)", "starting_structure": "a calculated one from the Open Quantum Materials Database"}, "values": {"electron_mass_mₑ": 3.8, "electron_masses_by_direction_mₑ": {"along b": 2.6, "normal to the ab plane": 3.0, "along a": 13}, "electron_density_of_states_mass_mₑ": 2.9, "effective_density_of_conduction_states_at_300_K_per_cm3": 1.3e+20, "conduction_bottom_at": "Γ", "distance_to_the_next_conduction_band_of_its_spin_eV": 0.05, "distance_to_the_conduction_bottom_of_the_other_spin_eV": 0.02, "hole_mass_mₑ": 20, "hole_masses_by_direction_mₑ": {"at 24° from [101]": 12, "at 8° from [10−1]": 26, "along b": 37}, "hole_density_of_states_mass_mₑ": 11, "effective_density_of_valence_states_at_300_K_per_cm3": 9.6e+20, "valence_top_at": "zone-boundary point k = (0.5, 0, 0)", "distance_to_the_next_valence_band_of_its_spin_eV": 0.0, "distance_to_the_valence_top_of_the_other_spin_eV": 0.08}, "ground_state": {"method": "r²SCAN+U+rVV10", "program": "dft", "energy_above_hull_meV_per_atom": 121, "magnetic_order": "ferromagnetic", "kind_of_order_is_decided_in_this_method": false}, "notes_on_the_results": {"notes": ["HSE06 puts the valence top near k = (0.25, 0, 0.32), so the holes' masses may differ from these.", "The remaining notes are on the crystal's structure and ground state.", "The magnetic order is undecided, since the lowest states are too close to rank with confidence."], "on_the_method": {"known_error": "We have no test on magnets or on bands as narrow as its electrons' and holes', whose masses depend strongly on the functional and the U, and whose real carriers often hop as small polarons."}}, "run_times": {"this_property": ["r²SCAN+U+rVV10 single point with band energies, 5 runs (54 atoms, 96 k-points, spin-polarised): from 43 s (bands at 44 k-points) to 1.8 min (bands at 320 k-points) on 16 vCPUs, summing to 7.2 min.", "BoltzTraP2, band interpolation and Boltzmann transport (54 atoms, 12 bands, 415 irreducible k-points): 8 s on 4 vCPUs (Intel Xeon).", "Together these used 1.9 vCPU-hours."]}}